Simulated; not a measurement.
{"formula": "RbC2N7O6", "space_group": "P-1", "property": "effective masses", "method": {"name": "r²SCAN without spin–orbit coupling or phonons, as the bare bands' conductivity masses, averaged over each edge's carriers at 300 K", "program": "The DFT code and BoltzTraP2 26.3.1"}, "notes": ["A carrier's mass is the harmonic mean over directions.", "The distance to the next band is the least at one k-point, among the states within 0.1 eV of the edge.", "A density-of-states mass gives the effective density of states at 300 K, and can lie under the conductivity mass where a band isn't parabolic.", "Values are capped at 50 mₑ. A heavier mass is only rough, and the interpolation's noise can make it far too light.", "Coordinates of k are in the reciprocal axes of the conventional cell.", "The remaining notes are on the crystal's structure and ground state.", "The gap in r²SCAN is typically 20 to 30% too narrow, by our tests."], "caution": "Some of these results are doubtful; see the notes after them.", "values": {"electron_mass_mₑ": 17, "electron_masses_by_direction_mₑ": {"along a": 9.2, "along b": 14, "normal to the ab plane": "over 50"}, "electron_density_of_states_mass_mₑ": 10, "effective_density_of_conduction_states_at_300_K_per_cm3": 8.2e+20, "conduction_bottom_at": "Γ", "distance_to_the_next_conduction_band_eV": 0.02, "hole_mass_mₑ": 15, "hole_masses_by_direction_mₑ": {"at 4° from [110]": 6.1, "at 18° from [1−10]": 34, "normal to the ab plane": "over 50"}, "hole_density_of_states_mass_mₑ": 13, "effective_density_of_valence_states_at_300_K_per_cm3": 1.2e+21, "valence_top_at": "zone-boundary point k = (0.5, 0.5, 0)", "distance_to_the_next_valence_band_eV": 0.05}, "structure": {"cell": {"a": 5.901, "b": 7.608, "c": 9.955, "alpha": 84.98, "beta": 78.24, "gamma": 88.39}, "sites": [["Rb", "2i", 0.2426, 0.2029, 0.3354], ["C", "2i", 0.3396, 0.2809, 0.777], ["C", "2i", 0.4822, 0.7035, 0.3492], ["N", "2i", 0.1633, 0.1384, 0.7654], ["N", "2i", 0.2077, 0.4527, 0.8146], ["N", "2i", 0.2155, 0.6206, 0.5138], ["N", "2i", 0.2684, 0.7845, 0.5288], ["N", "2i", 0.3468, 0.5657, 0.4001], ["N", "2i", 0.4369, 0.2158, 0.9087], ["N", "2i", 0.437, 0.8411, 0.4254], ["O", "2i", 0.0009, 0.5471, 0.1684], ["O", "2i", 0.0633, 0.1671, 0.671], ["O", "2i", 0.1421, 0.0122, 0.8497], ["O", "2i", 0.3265, 0.2592, 0.0173], ["O", "2i", 0.3307, 0.5728, 0.8265], ["O", "2i", 0.3898, 0.8742, 0.1108]], "relaxed_in": "r²SCAN", "starting_structure": "a measured one from the Crystallography Open Database"}, "ground_state": {"method": "r²SCAN", "program": "dft", "energy_above_hull_meV_per_atom": 732, "magnetic_order": "none"}, "notes_on_the_results": {"notes": ["Electrons, whose edge lies at Γ: 9.18 mₑ along a, 14.2 along b and 510 normal to the ab plane, with a harmonic mean of 16.5. Their density-of-states mass, with all bands and valleys, is 10.2 mₑ. At the edge's own wavevector, the next band lies 0.26 eV higher. Among the states within 0.1 eV of the edge, that vertical distance falls to about 0.02 eV.", "Holes, whose edge lies at the zone-boundary point k = (0.5, 0.5, 0): 6.08 mₑ at 4° from [110], 34.3 at 18° from [1−10] and 10000 normal to the ab plane, with a harmonic mean of 15.5. Their density-of-states mass, with all bands and valleys, is 13.5 mₑ. At the edge's own wavevector, the next band lies 0.19 eV lower. Among the states within 0.1 eV of the edge, that vertical distance falls to about 0.05 eV.", "HSE06 puts the conduction bottom at zone-boundary point k = (0, 0, 0.5), so the electrons' masses may differ from these.", "HSE06 puts the valence top at zone-boundary point k = (0, 0, 0.5), so the holes' masses may differ from these."], "on_the_method": {"known_error": "We have no test on bands as narrow as its electrons' and holes', whose masses depend strongly on the functional, and whose real carriers often hop as small polarons."}}, "run_times": {"this_property": ["r²SCAN single point with band energies, 4 runs (32 atoms, 24 k-points): from 21 s (bands at 71 k-points) to 29 s (bands at 306 k-points) on 16 vCPUs (AMD EPYC), summing to 97 s.", "BoltzTraP2, band interpolation and Boltzmann transport (32 atoms, 12 bands, 337 irreducible k-points): 5 s on 4 vCPUs (Intel Xeon).", "Together these used 26 vCPU-minutes."]}}